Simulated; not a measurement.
{"formula": "CoMnP2O7", "space_group": "P1", "property": "surface energy and band edges", "of": {"face": "(0 0 1)", "terminations": ["O, with O at 0.10 Å and Co at 0.30 Å beneath it as cut", "O, with O at 0.09 Å and Mn at 0.44 Å beneath it as cut"]}, "method": {"name": "r²SCAN+U (U = 2.3 eV on Co and 1.7 eV on Mn) on a slab", "program": "dft"}, "notes": ["The cut breaks 8.4 Co–O (2.11 to 2.16 Å) and 8.4 Mn–O (2.15 to 2.46 Å) bonds per nm², for the two new faces together.", "The slab's two sides differ, so its energy and stress are their means, and any pair of numbers is in the order of the terminations.", "With a U, the d or f electrons at a face may have several states, and no other was sought.", "The slab is bare and stoichiometric. A learned potential (PET-OMat) chose its cut.", "The remaining notes are on the crystal's structure and ground state.", "In our tests on oxides, the gap in r²SCAN with a U missed measured ones by 0.5 eV on average, and was about as often too wide as too narrow.", "r²SCAN+U can choose the wrong magnetic order, or give one to a crystal that really has none.", "With a U, an order of the d orbitals can distort a crystal far more than it really does."], "caution": "Some of these results are doubtful; see the notes after them.", "values": {"mean_surface_energy_J_per_m2": null, "ionisation_energy_eV": null, "electron_affinity_eV": null}, "structure": {"cell": {"a": 4.523, "b": 5.331, "c": 5.371, "alpha": 104.15, "beta": 97.62, "gamma": 97.77}, "sites": [["Co", "1a", 0, 0, 0], ["Mn", "1a", 0.0083, 0.3798, 0.6178], ["P", "1a", 0.411, 0.9018, 0.5361], ["P", "1a", 0.5932, 0.4679, 0.1055], ["O", "1a", 0.2167, 0.7808, 0.7037], ["O", "1a", 0.2377, 0.0511, 0.3769], ["O", "1a", 0.2931, 0.315, 0.9415], ["O", "1a", 0.4991, 0.6512, 0.3523], ["O", "1a", 0.7135, 0.0638, 0.6866], ["O", "1a", 0.7689, 0.6305, 0.96], ["O", "1a", 0.7861, 0.2983, 0.2243]], "relaxed_in": "r²SCAN+U (U = 2.3 eV on Co and 1.7 eV on Mn)", "starting_structure": "a calculated one from the Open Quantum Materials Database", "slab": {"atoms": 66, "thickness_A": 15.4, "surface_cell": {"a": 5.33, "b": 9.05, "gamma": 82.2}}}, "ground_state": {"method": "r²SCAN+U", "program": "dft", "energy_above_hull_meV_per_atom": 2, "magnetic_order": "antiferromagnetic"}, "notes_on_the_results": {"notes": ["As cut, the slab has an electric field inside, from a polar cut or from charge that passes between its sides, and it wasn't relaxed. Another termination of this face needn't have one. Such a field tilts a slab's levels, and makes its energy depend on its thickness. So its figures are unreliable, and none is given as a value.", "The remaining notes are on the crystal's structure and ground state.", "The crystal's structure is within 0.1 Å of space group C2.", "The crystal's relaxation began in space group C2 with 11 atoms in the primitive cell, and didn't keep that symmetry."], "on_the_method": {"known_error": "None applies, since it gives no value."}}, "run_times": {"this_property": ["The learned potential PET-OMat, first guess at the structure, which DFT may not use (22 atoms): 9 s on 4 vCPUs (Intel Xeon).", "The learned potential PET-OMat, screening and relaxations of candidate slabs, 7 runs: from 2.7 min (at most 96 atoms, 1 face) to 9.5 min (at most 96 atoms, 13 faces) on 16 vCPUs, summing to 30 min.", "r²SCAN+U single point, 22 runs (spin-polarised): from 14 s (22 atoms, 48 k-points) to 29 min (110 atoms, 48 k-points, cell with vacuum) on 16 vCPUs (AMD EPYC), summing to 1.7 h.", "r²SCAN+U single point (132 atoms, 55 k-points, spin-polarised, cell with vacuum): 50 min on 32 vCPUs (AMD EPYC).", "r²SCAN+U relaxation in a fixed cell, 7 runs (spin-polarised): from 34 s (22 atoms, 48 k-points, 6 steps) to 14 min (132 atoms, 8 k-points, cell with vacuum, 10 steps) on 16 vCPUs (AMD EPYC), summing to 36 min.", "r²SCAN+U single point with band energies, 2 runs (spin-polarised): 12 s (22 atoms, 36 k-points, bands at 1 k-point) and 9.2 min (132 atoms, 8 k-points, bands at 22 k-points, cell with vacuum) on 16 vCPUs (AMD EPYC).", "r²SCAN+U single point with band energies (22 atoms, 24 k-points, bands at 1 k-point, spin-polarised): 22 s on 4 vCPUs (AMD EPYC).", "HSE06 single point with band energies (22 atoms, 24 k-points, bands at 2 k-points, spin-polarised): 60 s on 16 vCPUs (AMD EPYC).", "Together these used 74 vCPU-hours.", "These runs were for 8 cuts of its faces together."]}}